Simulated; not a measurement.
{"formula": "La2CrTaN5", "space_group": "P2_1", "property": "refractive index and optical absorption", "method": {"name": "r²SCAN by independent particles, moved to HSE06's gap, without excitons, local fields, phonons or spin–orbit coupling", "program": "dft", "known_error": "We have no test on magnets, and in our tests on 54 other crystals with direct gaps over 1.2 eV, it missed the refractive index measured below the gap by 3% on average."}, "notes": ["Spin–orbit coupling, which is left out, may change the gap and this spectrum.", "HSE06 can open a false gap in a magnetic chalcogenide, pnictide or intermetallic compound of V, Cr, Fe, Co or Ni that is really a metal, or make a real gap far too wide: in one of our tests three times the measured one.", "The onsets share the error of HSE06's gap. In our tests on 44 magnetic insulators of 3d metals, HSE06 missed the measured gap, mostly an edge of absorption, by 0.7 eV on average, and was usually too wide.", "The remaining notes are on the crystal's structure and ground state.", "r²SCAN can choose the wrong magnetic order, or give one to a crystal that really has none."], "caution": "Some of these results are doubtful; see the notes after them.", "structure": {"cell": {"a": 3.346, "b": 10.449, "c": 7.27, "beta": 103.06}, "sites": [["La", "2a", 0.1119, 0, 0.2292], ["La", "2a", 0.1168, 0.6331, 0.268], ["Cr", "2a", 0.4426, 0.7608, 0.9051], ["Ta", "2a", 0.2585, 0.3357, 0.4133], ["N", "2a", 0.0532, 0.3385, 0.0907], ["N", "2a", 0.3101, 0.9685, 0.5836], ["N", "2a", 0.3324, 0.7024, 0.6422], ["N", "2a", 0.3598, 0.3184, 0.6844], ["N", "2a", 0.4894, 0.6068, 0.0022]], "relaxed_in": "r²SCAN", "starting_structure": "a calculated one from the Alexandria database"}, "values": {"refractive_index_at_long_wavelengths": 3.11, "electronic_permittivity": 9.7, "refractive_index_at_589_nm": 3.28, "refractive_index_at_589_nm_by_polarisation": {"along b": 2.95, "at 4° from c": 3.17, "nearly perpendicular to the bc plane": 3.67}, "birefringence_at_long_wavelengths": 0.361, "birefringence_at_589_nm": 0.718, "abbe_number": null, "onset_of_direct_absorption_at_1_per_μm_eV": 1.36, "onset_above_band_gap_eV": 0.25, "onset_of_direct_absorption_at_10_per_μm_eV": 1.84, "direct_absorption_at_589_nm_per_μm": 13, "efficiency_of_an_ideal_solar_cell_0.5_μm_thick_by_direct_absorption_percent": 27.7}, "ground_state": {"method": "r²SCAN", "program": "dft", "energy_above_hull_meV_per_atom": 96, "magnetic_order": "antiferromagnetic"}, "notes_on_the_results": {"notes": ["Every transition is moved up by 0.78 eV, which makes the least direct gap 1.16 eV, as in HSE06. The band gap in HSE06 is 1.11 eV, and without phonons nothing is absorbed between the two.", "The transition across r²SCAN's least direct gap is weak: its Kane energy 2|p|²/m is 0.03 eV, as a mean over polarisations. The first transition at that point whose mean Kane energy is 1 eV or more lies 2.92 eV higher.", "Some polarisation reaches 1 per μm at 1.18 eV, and at 1.39 eV all of them do, a spread of 0.21 eV. The first polarisation lies at 50° from a and the last along b, 90° apart.", "Up to 8 eV, the mean ε₂, smoothed by 0.1 eV, has peaks of 4.5 at 2.3 eV and 8.6 at 4.2 eV.", "Light of 589 nm lies above the direct gap, so the index there is the real part of a complex one, which we haven't tested and which can change fast with the wavelength. The mean index doesn't rise from 656 nm to 486, where it is 3.33 and 3.07, so it has no Abbe number.", "Sunlight (AM1.5G) offers 44.1 mA/cm² above the band gap of 1.11 eV, of which a film 500 nm thick on a mirror, with no reflection at its front, absorbs 37.1 by direct transitions. With only the radiative loss of a perfect absorber with that gap, a film's efficiency would be 27.7%. That is as uncertain as the absorption near the edge.", "The shift exceeds the gap that it corrects, so the strength of the absorption near the edge is uncertain. Where that absorption is strong, the index is uncertain too, even at long wavelengths. In a magnet one shift for all transitions is crude, and those within an ion's own shell, which colour many such crystals, are missing. r²SCAN misplaces the f levels of La, so the transitions from or to them are unreliable.", "The remaining notes are on the crystal's structure and ground state.", "The crystal's relaxation began in space group Cmc2_1 with 18 atoms in the primitive cell, and didn't keep that symmetry.", "Against the structure on which the magnetic orders were first compared, the lowest one's relaxation strains the crystal by up to 1.5% and shifts atoms by up to 0.17 Å.", "Calculated moments can open a gap as narrow as this crystal's in one that is really a metal, as r²SCAN's do in TaSe₂, though a real gap may also be wider."]}, "run_times": {"this_property": ["HSE06 single point with band energies (36 atoms, 12 k-points, bands at 7 k-points, spin-polarised): 2.0 min on 16 vCPUs (AMD EPYC).", "r²SCAN single point with independent-particle optics (36 atoms, 270 k-points, 391 bands, k·p interpolation between the k-points, spin-polarised): 12 min on 16 vCPUs (AMD EPYC).", "r²SCAN single point with independent-particle optics (36 atoms, 270 k-points, 1 k-point for the optics, 178 empty bands, spin-polarised): 7.4 min on 16 vCPUs (AMD EPYC).", "Together these used 5.7 vCPU-hours."]}}